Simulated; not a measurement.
{"formula": "Mg8Ga2Ge", "space_group": "C2/m", "property": "relaxed structure and formation energy", "method": {"name": "r²SCAN", "program": "dft", "known_error": "On alloys and other crystals with few anions or none in our tests, it missed measured formation enthalpies by 0.05 eV per atom and volumes by 1.5% on average. Its competing phases and elements may have used any of our builds. Put on one zero, their energies agreed within 0.13 meV per atom in nine of ten, but about one magnetic run in fifty ended in another state."}, "notes": ["The hull is built from a list of measured and predicted phases of these elements, in the same method. Most of those were relaxed by a learned potential and then loosely by DFT, which in a few left the potential's cell as it was.", "The states at the Fermi level are averaged over about 0.1 eV.", "A label such as Mg1 counts that element's sites, in the structure's order.", "The formation energy is relative to hcp Mg, α-Ga and diamond Ge.", "Our list of phases has no other structure of this formula, so none was compared."], "structure": {"cell": {"a": 17.419, "b": 4.472, "c": 6.165, "beta": 106.94}, "sites": [["Mg", "4i", 0.0947, 0, 0.4492], ["Mg", "4i", 0.1604, 0, 0.9742], ["Mg", "4i", 0.2788, 0, 0.6825], ["Mg", "4i", 0.4706, 0, 0.2271], ["Ga", "4i", 0.3215, 0, 0.29], ["Ge", "2a", 0, 0, 0]], "relaxed_in": "r²SCAN", "before_relaxation": {"source": "a calculated one from the Alexandria database", "space_group": "C2/m", "cell": {"a": 16.389, "b": 4.543, "c": 6.664, "beta": 111.28}, "sites": [["Mg", "4i", 0.0937, 0, 0.4535], ["Mg", "4i", 0.1665, 0, 0.9512], ["Mg", "4i", 0.2974, 0, 0.6998], ["Mg", "4i", 0.4738, 0, 0.2186], ["Ga", "4i", 0.322, 0, 0.312], ["Ge", "2a", 0, 0, 0]]}}, "values": {"formation_energy_eV_per_atom": -0.116, "energy_above_hull_meV_per_atom": 70, "cohesive_energy_eV_per_atom": 2.23, "band_gap_eV": 0.0, "states_at_fermi_level_per_eV_per_atom": 0.28, "unenhanced_sommerfeld_coefficient_mJ_per_K2_per_mol_of_atoms": 0.65, "density_g_per_cm3": 2.94, "volume_Å3_per_atom": 20.88, "magnetic_order": "none", "dimensions_of_bonding": 3, "is_polar": false, "nearest_neighbours_Å": {"Mg–Ga": 2.73, "Mg–Ge": 2.76}, "neighbours": {"Mg1": "1 Ge at 2.78 Å, 2 Ga at 2.89 Å and 10 Mg at 3.10 to 3.53 Å", "Mg2": "3 Ga (2 at 2.84 and 1 at 2.91 Å), 1 Ge at 2.84 Å and 7 Mg at 3.05 to 3.44 Å", "Mg3": "3 Ga (1 at 2.73 and 2 at 2.87 Å) and 8 Mg at 3.05 to 3.40 Å", "Mg4": "1 Ga at 2.74 Å, 2 Ge at 2.76 Å and 8 Mg at 3.13 to 3.41 Å", "Ga": "9 Mg at 2.73 to 2.91 Å", "Ge": "8 Mg (4 at 2.76, 2 at 2.78 and 2 at 2.84 Å) [cube]"}, "lowest_mixture_of_other_formulas": [{"formula": "Mg5Ga2", "space_group": "Ibam", "share_of_atoms": 0.636, "formation_energy_eV_per_atom": -0.142, "structure_is_from": "the Materials Project"}, {"formula": "Mg2Ge", "space_group": "Fm-3m", "share_of_atoms": 0.273, "formation_energy_eV_per_atom": -0.351, "structure_is_from": "the Materials Project"}, {"formula": "Mg", "share_of_atoms": 0.091}], "energy_above_that_mixture_meV_per_atom": 70}, "notes_on_the_results": {"notes": ["DFT reaches this structure both by itself and after a learned potential has taken the relaxation's first steps. No distortion of lower symmetry was looked for, except any that an order of spins or orbitals brings, so the crystal may be unstable against one.", "No moments survive from a start with parallel spins."]}, "run_times": {"relaxation_and_ground_state": ["The learned potential PET-MAD, first guess at the structure, which DFT may not use (11 atoms): 15 s on 4 vCPUs (AMD EPYC).", "r²SCAN single point, 4 runs (11 atoms): from 13 s (144 k-points, light settings) to 21 s (48 k-points, spin-polarised) on 4 vCPUs (AMD EPYC), summing to 68 s.", "r²SCAN single point, 4 runs (11 atoms): from 7 s (144 k-points, spin-polarised, light settings) to 11 s (405 k-points) on 16 vCPUs (AMD EPYC), summing to 37 s.", "r²SCAN relaxation, 5 runs (11 atoms): from 6 s (64 k-points, 4 steps) to 36 s (432 k-points, 10 steps) on 16 vCPUs (AMD EPYC), summing to 89 s.", "r²SCAN single point with band energies (11 atoms, 200 k-points, bands at 282 k-points): 11 s on 16 vCPUs (AMD EPYC).", "Together these used 42 vCPU-minutes."]}}